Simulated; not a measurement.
{"formula": "FeNi4Pt7", "space_group": "P-1", "property": "magnetic ground state among collinear orders", "method": {"name": "r²SCAN", "program": "dft", "known_error": "On metals of V to Ni other than oxides and halides in our tests, it told rightly whether a magnet has a net moment or is an antiferromagnet in 82 of 96, made strong magnets' net moments 14% too large on average, and gave moments to 13 of 22 that have no magnetic order. Its competing phases and elements may have used any of our builds. Put on one zero, their energies agreed within 0.13 meV per atom in nine of ten, but about one magnetic run in fifty ended in another state."}, "notes": ["The moments are spins alone, and a site's is that within a sphere whose radius is about 0.4 of its atom's shortest bond.", "A label such as Ni1 counts that element's sites, in the structure's order.", "The values with spin–orbit coupling rest on a further run, with no atom moved and the spins started along c. All the others leave it out.", "Moments that are too large can reverse the polarisation's sign, as they do in iron.", "r²SCAN puts the magnetic metals Cr, Fe and Co too low in energy beside many of their compounds, so one that has been made can seem unstable, most of all where that element is among its competing phases.", "In our tests r²SCAN made most magnetic metals' net moments too large, a few by over half. A weak moment can be several times too large, and even a large one may not be real."], "caution": "Some of these results are doubtful; see the notes after them.", "structure": {"cell": {"a": 4.684, "b": 5.358, "c": 7.102, "alpha": 77.45, "beta": 71.28, "gamma": 88.96}, "sites": [["Fe", "1a", 0, 0, 0], ["Ni", "2i", 0.1707, 0.4159, 0.336], ["Ni", "2i", 0.3386, 0.8347, 0.6651], ["Pt", "1c", 0, 0.5, 0], ["Pt", "2i", 0.1618, 0.9175, 0.3404], ["Pt", "2i", 0.3231, 0.3334, 0.665], ["Pt", "2i", 0.4904, 0.7504, 0.9982]], "relaxed_in": "r²SCAN", "starting_structure": "a calculated one from the Alexandria database"}, "values": {"magnetic_order": "ferromagnetic", "kind_of_order_is_decided_in_this_method": true, "net_moment_μB_per_formula_unit": 9.27, "magnetisation_T": 0.66, "site_moments_μB": {"Fe": 3.4, "Ni1": 0.94, "Ni2": 0.97, "Pt1": 0.31, "Pt2": 0.41, "Pt3": 0.41, "Pt4": 0.31}, "spin_polarisation_at_fermi_level_percent": -56, "with_spin_orbit": {"sizes_of_spin_moments_μB": {"Fe": 3.38, "Ni": 0.93, "Pt": {"from": 0.28, "to": 0.38}}, "net_spin_moment_μB_per_formula_unit": 8.96}, "without_it_on_the_same_k_points": {"sizes_of_spin_moments_μB": {"Fe": 3.4, "Ni": 0.97, "Pt": {"from": 0.3, "to": 0.41}}, "net_spin_moment_μB_per_formula_unit": 9.34}, "list_of_orders": [{"order": "parallel spins", "energy_meV_per_magnetic_atom": 0}, {"order": "spins opposed in none of the Fe–Fe pairs at 4.69 Å, none at 5.36 Å and half at 7.10 Å", "energy_meV_per_magnetic_atom": 31}, {"order": "spins opposed in none of the Fe–Fe pairs at 4.69 Å, none at 5.36 Å and all at 7.10 Å", "energy_meV_per_magnetic_atom": 58}, {"order": "spins opposed in none of the Fe–Fe pairs at 4.69 Å, all at 5.36 Å and all at 7.10 Å", "energy_meV_per_magnetic_atom": 69}, {"order": "spins opposed in all of the Fe–Fe pairs at 4.69 Å, all at 5.36 Å and all at 7.10 Å", "energy_meV_per_magnetic_atom": 78}]}, "ground_state": {"method": "r²SCAN", "program": "dft", "energy_above_hull_meV_per_atom": 59}, "notes_on_the_results": {"notes": ["By their coarse meshes of k-points, the list's energies can be several meV off.", "The polarisation is averaged over about 0.1 eV, and is negative since it favours the minority spin.", "This is the lowest state found from 11 collinear starts. The list's distances and energies, per Fe or Ni atom, are from rougher runs with fewer k-points, on the structure relaxed from parallel spins. With the two compared states relaxed and with the full k-points, the best other state of short period (spins opposed in none of the pairs at 4.69 Å, none at 5.36 Å and all at 7.10 Å) lies 59 meV per Fe or Ni atom higher. An order that turns over less often, as with two layers up and two down, or unevenly, as with one spin in four, lies closer to parallel spins, at +31 meV per Fe or Ni atom in the rougher runs, but isn't counted as the best other state. The list leaves out further states, from +69 up."]}}